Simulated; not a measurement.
{"material": "amorphous PYO₄ on InGaAs₂", "family": "amorphous insulators on silicon, germanium and other cubic channels", "design": {"channel": "InGaAs2", "host": "P", "guest": "Y", "share": 0.5, "nitrogen": 0}, "what": "one cell of amorphous PYO₄", "formula": "Y17O68P17", "method": "Quenched from the melt with the learned potential PET-MAD, which also gave the vibrations, and relaxed with its cell in r²SCAN (our DFT code). The gap with vibrations is from one snapshot, so its difference from the gap at rest is noisy. A gap is at Γ. It passes over one filled level for every 20 anions, and up to as many empty ones that are spread over fewer than ten atoms. The optical permittivity is from r²SCAN in VASP.", "check_against_measurements": {"summary": "This method failed its check, against internal photoemission from one group on 12 channels and photoemission from seven groups on silicon. Between channels, a change in the insulator's conduction edge over the channel's valence edge was 0.68 eV off (root mean square), where 0.5 was allowed and predicting no change gives 0.70. A change of insulator was 0.69 eV off for electrons, against 0.64, and 0.87 for holes, against 0.92. Without silica, both were about twice as far off as predicting no change. Against internal photoemission, the conduction edges of insulators other than silica lay 0.5 eV too low on silicon, on average, and 0.5 eV too high on germanium. Barriers for holes were 0.7 eV too high on average, and Al₂O₃'s and HfO₂'s on silicon 0.9 to 2.3 eV too high. Nine of the alloy channels weren't compared, SiGe among them. The channel's gap, which the barrier for electrons subtracts, is unchecked, as are the density, the permittivity and the bonds.", "properties": {}}, "caveats": ["By our own rule, a cell is partly crystallised if its cations' strongest Bragg peak is over half a perfect crystal's. Glassy ones have 0.15 to 0.4 of it, and some lie between.", "The hybrid's gaps of these glasses can miss those of real films by about 2 eV either way. Silica's is 9.9 eV against a measured 8.9 (Afanas'ev and Stesmans, 2000)."], "quench_ps": 14.7, "partly_crystallised": false, "density_g_cm3": 3.664, "optical_permittivity_zz": 2.833, "gap_ev": {"r2scan": 5.495, "hse06": 6.607, "dielectric_dependent_pbe0": 8.39, "dielectric_dependent_pbe0_with_vibrations": 8.154}, "cations": {"P": {"anions_around": 4.0, "median_bond_angstrom": 1.539}, "Y": {"anions_around": 7.118, "median_bond_angstrom": 2.35}}, "largest_force_left_ev_angstrom": 0.031, "structure_from_learned_potential": {"lattice_angstrom": [[11.304, 0.0, 0.0], [0.0, 11.304, 0.0], [0.0, 0.0, 11.304]], "sites_fractional": [["O", 0.5753, 0.3172, 0.7979], ["O", 0.0608, 0.2598, 0.3565], ["O", 0.4882, 0.499, 0.1492], ["O", 0.788, 0.6054, 0.3524], ["Y", 0.7364, 0.9928, 0.9047], ["O", 0.141, 0.491, 0.9104], ["O", 0.623, 0.7258, 0.1607], ["O", 0.3453, 0.0908, 0.2519], ["O", 0.0121, 0.8908, 0.6348], ["Y", 0.1217, 0.9119, 0.8149], ["P", 0.5903, 0.8539, 0.1656], ["P", 0.7083, 0.3019, 0.7847], ["O", 0.6058, 0.5185, 0.5044], ["O", 0.2451, 0.3771, 0.7481], ["P", 0.6012, 0.6229, 0.5917], ["O", 0.5985, 0.0885, 0.6188], ["O", 0.0354, 0.1911, 0.5731], ["P", 0.3819, 0.5327, 0.078], ["Y", 0.4346, 0.4428, 0.7777], ["O", 0.0722, 0.5198, 0.7063], ["O", 0.7716, 0.7995, 0.464], ["O", 0.228, 0.3822, 0.4933], ["O", 0.2912, 0.0582, 0.046], ["O", 0.5098, 0.6023, 0.6941], ["P", 0.8137, 0.0983, 0.3941], ["O", 0.2174, 0.245, 0.1512], ["P", 0.3503, 0.4471, 0.4967], ["Y", 0.1013, 0.5592, 0.5118], ["O", 0.1013, 0.9146, 0.4289], ["O", 0.3182, 0.5733, 0.5347], ["O", 0.2387, 0.7986, 0.2193], ["O", 0.181, 0.7614, 0.5716], ["O", 0.3951, 0.1198, 0.706], ["O", 0.7608, 0.2533, 0.1392], ["Y", 0.6046, 0.2949, 0.4871], ["P", 0.3755, 0.1008, 0.392], ["O", 0.2773, 0.5925, 0.7644], ["P", 0.3613, 0.7507, 0.203], ["Y", 0.4111, 0.9369, 0.962], ["Y", 0.967, 0.2281, 0.1746], ["Y", 0.854, 0.7782, 0.6666], ["O", 0.4617, 0.202, 0.403], ["P", 0.0284, 0.1529, 0.8747], ["O", 0.9752, 0.7644, 0.8367], ["O", 0.6831, 0.1258, 0.3834], ["Y", 0.5907, 0.5669, 0.293], ["Y", 0.0653, 0.8818, 0.2403], ["P", 0.8535, 0.7115, 0.4038], ["Y", 0.9326, 0.5451, 0.2074], ["O", 0.4773, 0.9129, 0.6523], ["O", 0.3026, 0.8508, 0.836], ["O", 0.3692, 0.6791, 0.082], ["O", 0.4315, 0.377, 0.5822], ["O", 0.0914, 0.5314, 0.3215], ["O", 0.0444, 0.8388, 0.0322], ["O", 0.0185, 0.1458, 0.0074], ["O", 0.7367, 0.4834, 0.1523], ["O", 0.6288, 0.9167, 0.2749], ["O", 0.402, 0.5058, 0.95], ["O", 0.4406, 0.8623, 0.162], ["O", 0.8674, 0.3714, 0.2845], ["O", 0.4292, 0.9817, 0.4212], ["Y", 0.3626, 0.7427, 0.66], ["P", 0.9932, 0.2754, 0.4727], ["O", 0.2622, 0.1312, 0.4558], ["Y", 0.2271, 0.1916, 0.6394], ["O", 0.9316, 0.6416, 0.0188], ["O", 0.719, 0.6446, 0.6526], ["O", 0.2058, 0.9714, 0.6287], ["O", 0.4203, 0.6896, 0.3029], ["O", 0.9269, 0.7568, 0.2964], ["O", 0.7762, 0.4021, 0.8414], ["O", 0.7677, 0.9355, 0.7279], ["O", 0.8879, 0.0684, 0.2874], ["O", 0.8274, 0.839, 0.9841], ["O", 0.9889, 0.2692, 0.8213], ["O", 0.542, 0.018, 0.8339], ["O", 0.7381, 0.2886, 0.6493], ["O", 0.6036, 0.9238, 0.0476], ["O", 0.7473, 0.178, 0.8336], ["P", 0.126, 0.8874, 0.5564], ["Y", 0.9527, 0.4508, 0.9139], ["O", 0.5485, 0.7325, 0.5276], ["O", 0.8237, 0.0104, 0.4966], ["O", 0.6469, 0.3658, 0.3096], ["O", 0.9867, 0.4004, 0.0889], ["P", 0.748, 0.3631, 0.2157], ["O", 0.9493, 0.0468, 0.828], ["P", 0.5016, 0.0379, 0.7015], ["P", 0.2432, 0.1142, 0.1593], ["Y", 0.2163, 0.3916, 0.2827], ["P", 0.9423, 0.7694, 0.972], ["O", 0.1289, 0.0555, 0.2008], ["O", 0.1516, 0.1152, 0.8247], ["O", 0.9782, 0.3998, 0.5131], ["O", 0.3981, 0.4443, 0.3703], ["P", 0.1817, 0.4969, 0.7837], ["O", 0.8607, 0.2204, 0.4555], ["O", 0.941, 0.6764, 0.5043], ["Y", 0.8475, 0.1119, 0.6637], ["Y", 0.6092, 0.9283, 0.4764], ["O", 0.2667, 0.4924, 0.1301]]}, "structure_after_r2scan": {"lattice_angstrom": [[11.786, 0.314, 0.236], [0.314, 10.853, -0.044], [0.236, -0.044, 11.09]], "sites_fractional": [["O", 0.5815, 0.3421, 0.7877], ["O", 0.0721, 0.2614, 0.3574], ["O", 0.4921, 0.4946, 0.1243], ["O", 0.7578, 0.6176, 0.3459], ["Y", 0.7154, 0.0155, 0.9287], ["O", 0.1243, 0.5233, 0.9132], ["O", 0.6067, 0.7213, 0.1728], ["O", 0.342, 0.1089, 0.2578], ["O", 0.0395, 0.7992, 0.6266], ["Y", 0.1257, 0.8418, 0.811], ["P", 0.5705, 0.8542, 0.1617], ["P", 0.7105, 0.3219, 0.7875], ["O", 0.6011, 0.5026, 0.5664], ["O", 0.2564, 0.4208, 0.748], ["P", 0.5992, 0.6405, 0.6041], ["O", 0.5941, 0.1038, 0.627], ["O", 0.0633, 0.2048, 0.5834], ["P", 0.3866, 0.5358, 0.0611], ["Y", 0.4445, 0.4724, 0.7455], ["O", 0.0602, 0.5098, 0.7079], ["O", 0.755, 0.8336, 0.4425], ["O", 0.2279, 0.4185, 0.4909], ["O", 0.2963, 0.0558, 0.0499], ["O", 0.5102, 0.6581, 0.7143], ["P", 0.8535, 0.0697, 0.426], ["O", 0.2031, 0.2485, 0.1501], ["P", 0.3566, 0.4447, 0.4967], ["Y", 0.0667, 0.57, 0.5095], ["O", 0.0867, 0.9012, 0.4241], ["O", 0.3702, 0.5627, 0.5663], ["O", 0.2307, 0.7999, 0.21], ["O", 0.2042, 0.7207, 0.4982], ["O", 0.3921, 0.1262, 0.7189], ["O", 0.7721, 0.2229, 0.154], ["Y", 0.6091, 0.2759, 0.5119], ["P", 0.3747, 0.0839, 0.3961], ["O", 0.2183, 0.6513, 0.7507], ["P", 0.3519, 0.7532, 0.1999], ["Y", 0.4059, 0.9253, 0.9509], ["Y", 0.9799, 0.2188, 0.1761], ["Y", 0.848, 0.8109, 0.6529], ["O", 0.4912, 0.1385, 0.4098], ["P", 0.0576, 0.1474, 0.8729], ["O", 0.941, 0.7564, 0.8349], ["O", 0.7254, 0.0949, 0.4247], ["Y", 0.575, 0.5542, 0.2856], ["Y", 0.0527, 0.8768, 0.2327], ["P", 0.8258, 0.7242, 0.3875], ["Y", 0.9128, 0.539, 0.2063], ["O", 0.4867, 0.9224, 0.6433], ["O", 0.3082, 0.8527, 0.8225], ["O", 0.374, 0.6885, 0.0696], ["O", 0.4159, 0.3407, 0.5742], ["O", 0.0724, 0.5337, 0.3124], ["O", 0.0372, 0.8174, 0.0196], ["O", 0.0319, 0.1232, 0.0054], ["O", 0.7267, 0.4616, 0.1599], ["O", 0.6088, 0.9394, 0.2557], ["O", 0.3948, 0.514, 0.9276], ["O", 0.4284, 0.8682, 0.1692], ["O", 0.863, 0.3581, 0.2922], ["O", 0.3939, 0.9456, 0.4155], ["Y", 0.3609, 0.7707, 0.6252], ["P", 0.0076, 0.274, 0.479], ["O", 0.281, 0.149, 0.4716], ["Y", 0.2428, 0.2304, 0.6537], ["O", 0.9014, 0.6418, 0.0239], ["O", 0.7109, 0.6834, 0.647], ["O", 0.2079, 0.9146, 0.6157], ["O", 0.4019, 0.678, 0.2974], ["O", 0.9046, 0.7563, 0.2776], ["O", 0.773, 0.4289, 0.8347], ["O", 0.7907, 0.9695, 0.7593], ["O", 0.9145, 0.0392, 0.3055], ["O", 0.8274, 0.8678, 0.0073], ["O", 0.9766, 0.2546, 0.8284], ["O", 0.5408, 0.0202, 0.8367], ["O", 0.7508, 0.2888, 0.6537], ["O", 0.5853, 0.9046, 0.0331], ["O", 0.7452, 0.2013, 0.8558], ["P", 0.1338, 0.8406, 0.5334], ["Y", 0.9472, 0.4563, 0.903], ["O", 0.5489, 0.7225, 0.5024], ["O", 0.8875, 0.9917, 0.5347], ["O", 0.6505, 0.3441, 0.3274], ["O", 0.975, 0.3923, 0.0802], ["P", 0.7496, 0.3404, 0.2285], ["O", 0.0229, 0.0305, 0.8011], ["P", 0.5015, 0.0475, 0.7065], ["P", 0.2423, 0.1139, 0.1639], ["Y", 0.2126, 0.4046, 0.2784], ["P", 0.9226, 0.7716, 0.9743], ["O", 0.1384, 0.0488, 0.2107], ["O", 0.1791, 0.1707, 0.8355], ["O", 0.9695, 0.4031, 0.5137], ["O", 0.405, 0.4385, 0.3676], ["P", 0.1666, 0.5274, 0.7831], ["O", 0.8909, 0.203, 0.4708], ["O", 0.9057, 0.6804, 0.4877], ["Y", 0.8808, 0.1311, 0.6942], ["Y", 0.5876, 0.9445, 0.4556], ["O", 0.279, 0.4977, 0.1243]]}, "run_times": ["r²SCAN and HSE06 on the channel's crystal in our DFT code (8 atoms): 279 s on 16 vCPUs (AMD EPYC).", "melt, quench and vibrations of the glass with PET-MAD, 6 runs (102 atoms): 1,425 to 1,885 s each on 4 vCPUs (Intel Xeon).", "r²SCAN relaxation of the glass in our DFT code, 6 runs (102 atoms): 264 to 601 s each on 16 vCPUs (AMD EPYC, Intel Xeon).", "levels of the glass in our DFT code, once with HSE06 and twice with dielectric-dependent PBE0, 6 runs (102 atoms): 169 to 308 s each on 16 vCPUs (AMD EPYC).", "melt and quench of the insulator on the channel with PET-MAD, 10 runs (244 atoms): 565 to 1,454 s each on 16 vCPUs (AMD EPYC, Intel Xeon).", "r²SCAN relaxation of the stack in our DFT code, 10 runs (244 atoms): 265 to 715 s each on 16 vCPUs (AMD EPYC, Intel Xeon)."]}